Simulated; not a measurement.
{"formula": "HfZnPN", "space_group": "R-3m", "property": "Seebeck coefficient against doping and temperature", "of": {"carriers": "electrons"}, "method": {"name": "Boltzmann equation at a constant relaxation time, on r²SCAN's bands with spin–orbit coupling", "program": "The DFT code and BoltzTraP2 26.3.1", "known_error": "In our tests on 18 doped crystals with gaps under 1 eV in r²SCAN, it missed 76 measured coefficients by 24 μV/K in the median, and nine in ten by under 100. Our checks add no k-points between the lines that a note describes, so a value can occasionally be off by several times what they show, above all where many bands cross near an edge, as in a supercell."}, "notes": ["The undoped values hang on the gap, and the coefficient above all on the assumption that electrons and holes have the same relaxation time. At 300 K they hold only for a perfect crystal, since a real one's defects can outnumber so few carriers.", "Each mass is that of one parabolic band with as many electrons and the same conductivity or Seebeck coefficient. Those are of the electrons alone, and count the undoped crystal's own among them.", "The values without an axis are for grains of all orientations side by side.", "While one sign of carrier conducts, the coefficient depends on how the relaxation time changes with energy, and not on its length. The second set of values has scattering in proportion to the density of states, which in doped crystals missed measurements by more, nearly always falling short, and sometimes had the wrong sign.", "The highest power factor is sought among the dopings of 10¹⁷ to 10²¹ per cm³ that give the coefficient the carriers' own sign, and leave the Fermi level within 0.5 eV of the gap.", "Doping only moves the Fermi level in the static crystal's bands, which is crude at 10²¹ per cm³. Phonon drag and polarons are left out, and whether the crystal can be so doped or so heated isn't calculated."], "caution": "Some of these results are doubtful; see the notes after them.", "structure": {"cell": {"a": 3.719, "c": 29.768}, "sites": [["Hf", "6c", 0, 0, 0.1245], ["Zn", "6c", 0, 0, 0.3048], ["P", "6c", 0, 0, 0.3911], ["N", "6c", 0, 0, 0.1953]], "relaxed_in": "r²SCAN", "starting_structure": "a calculated one from the Alexandria database"}, "values": {"net_doping_per_cm3": [1e+18, 1e+19, 1e+20, 1e+21], "seebeck_coefficient_microvolt_per_K": {"300 K": [-579, -384, -192, -39], "600 K": [18, -343, -255, -75], "900 K": [64, -25, -260, -103]}, "seebeck_coefficient_with_scattering_by_density_of_states_microvolt_per_K": {"300 K": [-533, -355, -174, -38], "600 K": [254, -107, -241, -71], "900 K": [186, 145, -192, -93]}, "seebeck_coefficient_by_axis_microvolt_per_K": {"a": {"300 K": [-585, -390, -198, -42], "600 K": [37, -340, -260, -78], "900 K": [76, -13, -262, -106]}, "c": {"300 K": [-556, -359, -168, -23], "600 K": [-107, -357, -228, -50], "900 K": [-41, -119, -243, -76]}}, "conductivity_over_relaxation_time_1e18_per_ohm_m_s": {"300 K": [0.039, 0.38, 3.7, 33], "600 K": [0.26, 0.42, 3.5, 32], "900 K": [1.5, 1.4, 3.6, 32]}, "conductivity_over_relaxation_time_by_axis_1e18_per_ohm_m_s": {"a": {"300 K": [0.046, 0.46, 4.5, 43], "600 K": [0.34, 0.53, 4.4, 43], "900 K": [2.0, 1.9, 4.6, 42]}, "c": {"300 K": [0.024, 0.24, 2.1, 12], "600 K": [0.1, 0.2, 1.7, 11], "900 K": [0.48, 0.5, 1.5, 11]}}, "undoped_seebeck_coefficient_microvolt_per_K": {"300 K": 147, "600 K": 94, "900 K": 73}, "undoped_seebeck_coefficient_with_scattering_by_density_of_states_microvolt_per_K": {"300 K": 547, "600 K": 275, "900 K": 189}, "undoped_seebeck_coefficient_by_axis_microvolt_per_K": {"a": {"300 K": 187, "600 K": 112, "900 K": 86}, "c": {"300 K": -89, "600 K": -33, "900 K": -32}}, "undoped_conductivity_over_relaxation_time_1e18_per_ohm_m_s": {"300 K": 0.003, "600 K": 0.27, "900 K": 1.5}, "undoped_conductivity_over_relaxation_time_by_axis_1e18_per_ohm_m_s": {"a": {"300 K": 0.0039, "600 K": 0.35, "900 K": 2.0}, "c": {"300 K": 0.0013, "600 K": 0.099, "900 K": 0.48}}, "undoped_carriers_of_each_sign_per_cm3": {"300 K": 2.8e+16, "600 K": 2.7e+18, "900 K": 1.6e+19}, "fermi_level_above_the_conduction_band_bottom_eV": {"300 K": [-0.11, -0.05, 0.02, 0.19], "600 K": [-0.22, -0.15, -0.03, 0.19], "900 K": [-0.24, -0.22, -0.09, 0.18]}, "conductivity_mass_in_electron_masses": {"300 K": [0.73, 0.73, 0.76, 0.86], "600 K": [0.79, 0.79, 0.8, 0.87], "900 K": [0.83, 0.83, 0.83, 0.89]}, "seebeck_mass_in_electron_masses": {"300 K": [2.0, 2.0, 1.9, 1.3], "600 K": [1.7, 1.7, 1.7, 1.3], "900 K": [1.5, 1.5, 1.5, 1.2]}, "highest_power_factor_over_relaxation_time_1e10_W_per_m_K2_s": {"300 K": 14, "600 K": 28, "900 K": 40}, "doping_at_that_power_factor_per_cm3": {"300 K": 1e+20, "600 K": 3e+20, "900 K": 4e+20}, "seebeck_coefficient_at_that_power_factor_microvolt_per_K": {"300 K": -162, "600 K": -167, "900 K": -166}, "gap_of_these_bands_eV": 0.35}, "ground_state": {"method": "r²SCAN", "program": "dft", "energy_above_hull_meV_per_atom": 40, "magnetic_order": "none"}, "notes_on_the_results": {"notes": ["The undoped crystal's own electrons and holes change the coefficient by 10 μV/K or more up to 10¹⁹ per cm³ at 600 K and up to 10²⁰ at 900 K, and the second set's often at heavier doping and lower temperature too. Those values, of which some even have their sign reversed, hang on the gap, and on giving electrons and holes the same relaxation time. r²SCAN usually makes a gap too narrow. HSE06 gives these bands a gap of 0.78 eV.", "The bands have a gap of 0.35 eV, against a gap of 0.40 eV without spin–orbit coupling.", "Within 0.3 eV of their bottom, the conduction bands have minima at a point near k = (0.31, 0.31, 0) (6 valleys). Here k is in the reciprocal axes of the conventional cell. Valleys with a barrier of under 15 meV between them count as one. Where two bands cross, the interpolation can make the crossing look like a valley.", "The sums count the calculated bands' states within 1.2 eV of the band edges, with BoltzTraP2's limit on the Fermi function's argument (fd._FD_XMAX) set to 60. For the second set, our script finds the mean squared velocity at each energy in bins of 0.005 meV, on up to eight randomly shifted k-meshes.", "BoltzTraP2 interpolated the bands from 532 k-points that symmetry leaves distinct, and misses further points near the edges by about 1 meV. The crystal's lattice planes lie up to 9.9 Å apart, so each k-point near a band edge was put on a line of 12 across the zone, at right angles to those planes. As a check, the sums were repeated with lines of half as many, and with a Fourier series that is smoother from one line to the next, each time with other random shifts. That changes the given tables of Seebeck coefficients and conductivities by 1% or less, with a coefficient's size taken as at least 86 μV/K and at most 500.", "The remaining notes are on the crystal's structure and ground state.", "In r²SCAN, a gap as narrow as this crystal's is often half the real one, or less."]}, "run_times": {"this_property": ["r²SCAN+SOC single point with band energies, 3 runs (8 atoms, 169 k-points): from 9 s (bands at 49 k-points) to 37 s (bands at 117 k-points) on 16 vCPUs (Intel Xeon), summing to 70 s.", "r²SCAN+SOC single point with band energies, 2 runs (8 atoms, 169 k-points, bands at 143 k-points): 51 to 80 s each on 4 vCPUs (Intel Xeon).", "BoltzTraP2, band interpolation and Boltzmann transport, 3 runs (8 atoms, 7 bands): from 8 s (418 irreducible k-points) to 10 s (532 irreducible k-points) on 4 vCPUs (AMD EPYC), summing to 28 s.", "BoltzTraP2, band interpolation and search for valleys (8 atoms, 7 bands, 252 irreducible k-points): 2 s on 4 vCPUs (AMD EPYC).", "Together these used 29 vCPU-minutes."]}}